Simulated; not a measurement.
{"formula": "MoAl4", "space_group": "Cm", "property": "surface energy and work function", "of": {"face": "(0 2 1)", "terminations": ["Al, with Al at 0.17 Å and MoAl2 at 0.43 Å beneath it as cut", "Al, with Al at 0.26 Å and Al at 0.37 Å beneath it as cut"]}, "method": {"name": "r²SCAN on a slab", "program": "dft", "known_error": "In our r²SCAN tests, work functions were 0.2 eV too low on average and up to 0.7 (37 faces of 16 crystals), and five elements' mean surface energies within 21% of measurement; compounds' are untested."}, "notes": ["The surface stress is rough: in our test on one face of a metal, it went from 0.8 to 1.9 N/m with the mesh and the thickness.", "The cut breaks 33.6 Al–Al (2.65 to 3.31 Å), 13.1 Mo–Al (2.53 to 2.83 Å) and 1.9 Mo–Mo (3.34 Å) bonds per nm², for the two new faces together.", "The slab's two sides differ, so its energy and stress are their means, and any pair of numbers is in the order of the terminations.", "The slab is bare and stoichiometric. A learned potential (PET-OMat) chose its cut and starting positions, from which r²SCAN relaxed it, with its middle held. A reconstruction may have been missed, and no other thickness was tried."], "values": {"mean_surface_energy_J_per_m2": 1.54, "work_function_eV": [4.34, 4.3], "mean_tensile_surface_stress_averaged_over_directions_N_per_m": 1.3, "outer_atoms_move_out_from_slab_middle_A": [{"Al": -0.14}, {"Al": -0.1}]}, "structure": {"cell": {"a": 5.239, "b": 17.703, "c": 5.194, "beta": 99.67}, "sites": [["Mo", "2a", 0, 0, 0], ["Mo", "4b", 0.1579, 0.3629, 0.6616], ["Al", "2a", 0.4883, 0, 0.8419], ["Al", "2a", 0.8433, 0, 0.4811], ["Al", "4b", 0.171, 0.1176, 0.7743], ["Al", "4b", 0.2924, 0.2336, 0.4127], ["Al", "4b", 0.3147, 0.3755, 0.1841], ["Al", "4b", 0.3353, 0.0768, 0.302], ["Al", "4b", 0.4655, 0.2492, 0.9204]], "relaxed_in": "r²SCAN", "starting_structure": "a calculated one from the Materials Project", "slab": {"atoms": 45, "thickness_A": 13.3, "surface_cell": {"a": 5.24, "b": 10.37, "gamma": 99.7}}}, "ground_state": {"method": "r²SCAN", "program": "dft", "energy_above_hull_meV_per_atom": 44, "magnetic_order": "none"}, "run_times": {"this_property": ["The learned potential PET-OMat, screening and relaxations of candidate slabs, 3 runs (at most 112 atoms): from 72 s (1 face) to 4.0 min (15 faces) on 16 vCPUs (Intel Xeon), summing to 6.8 min.", "r²SCAN relaxation in a fixed cell, 4 runs (cell with vacuum): from 3.1 min (45 atoms, 28 k-points, 5 steps) to 7.2 min (45 atoms, 28 k-points, 6 steps) on 16 vCPUs, summing to 21 min.", "r²SCAN single point, 7 runs: from 41 s (15 atoms, 990 k-points) to 91 s (45 atoms, 66 k-points, cell with vacuum) on 16 vCPUs, summing to 7.2 min.", "Together these used 9.3 vCPU-hours.", "These runs were for 4 cuts of its faces together."]}}